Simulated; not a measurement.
{"material": "amorphous Hf₅₃Zr₄₇ oxide", "family": "amorphous high-κ oxides", "design": {"base": "Zr", "second": "Hf", "second_percent": 53, "third": null, "third_percent": 0, "fourth": null, "fourth_percent": 0, "nitrogen": 0}, "nominal_atomic_percent": {"Hf": 17.67, "O": 66.67, "Zr": 15.67}, "method": "One cell of this glass, which learned potentials quenched from the melt and DFT then relaxed. One cell's values scatter about the glass's. Springs kept the hot anions from pairing. So fast a quench leaves more disorder than a real glass has, and the composition may really crystallise or unmix. VASP then calculated the cells in r²SCAN+rVV10 at one k-point, without spin. A cell counts as relaxed if no force is over 0.15 eV/Å. A learned potential proposes how the ions follow a strain or a field, and directions in which it slides are pinned. That can leave one cell's modulus a fifth too high. The moduli are Voigt's averages, an upper bound. Neighbours are counted within 1.32 times the cation's usual distance to its three nearest anions, and their means are over the cations. The mean bond length averages each kind of bond's median. The formation energy is from the elements' crystals and molecules, whose runs had their own cutoff and k-meshes, with no correction. The electrons' responses are plain r²SCAN's. The spectrum is of independent electrons on a finer mesh, with the empty bands raised by HSE06's shift. Tauc's line is fitted where α is 30,000 to 200,000 per cm, and no gap is given where it ends well below the cells' lowest transitions. The index is at 633 nm, from ε∞ in a finite field, with that spectrum's dispersion.", "check_against_measurements": {"summary": "Against measurements on dense films and bulk glasses of oxides and oxynitrides, this method's mean error, and its root-mean-square error in a change, were: density 1% low and 5% (45 cases); Young's modulus 18% low and 21% (29 cases); index 1% high and 3% (34 cases); dielectric constant κ 3% low and 37% (76 cases); Tauc gap 13% low and 23% (31 cases, and 1 with no value). Over amorphous materials of all sorts, they were 1% high and 2% for 50 bond lengths, and 1% high and 13% for 53 coordination numbers. No formation energy or thermal conductivity was compared.", "properties": {"density": {"bar": "met", "least_change_taken_as_resolved": "12%"}, "Young's modulus": {"bar": "missed, with an error in a change of 21% (23% among films), against a bar of 11% and 64% for predicting no change", "least_change_taken_as_resolved": "26%"}, "refractive index": {"bar": "missed, with an error in a change of 4.1% among films, against a bar of 3.5% and 19% for predicting no change", "least_change_taken_as_resolved": "7%"}, "dielectric constant κ": {"bar": "missed, with an error in a change of 37% (45% among films), against a bar of 15% and 90% for predicting no change", "least_change_taken_as_resolved": "57%"}, "Tauc gap": {"bar": "missed, with an error in a change of 23%, against a bar of 9% and 39% for predicting no change", "least_change_taken_as_resolved": "26%"}, "mean bond length": {"bar": "missed, with an error in a change of 2.7% among films, against a bar of 2% and 22% for predicting no change", "least_change_taken_as_resolved": "4%"}, "mean coordination number": {"bar": "missed, with an error in a change of 13% (15% among films), against a bar of 10% and 69% for predicting no change", "least_change_taken_as_resolved": "17%"}}}, "known_limit": "In the comparison with measurements, five of nine films with much La or Zr had a calculated κ of 1.6 to 1.8 times the measured one, though two of LaLuO₃ had a third too little. So a rise in κ that comes from adding either may not be real.", "atoms_in_the_cell": {"Hf": 18, "O": 68, "Zr": 16}, "density_g_per_cm3": 7.678, "youngs_modulus_gpa": 143.307, "mean_coordination": 6.441, "mean_bond_length_angstrom": 2.109, "formation_energy_ev_per_atom": -3.704, "static_dielectric_constant": 22.764, "refractive_index": 2.152, "tauc_gap_ev": 5.122, "bulk_modulus_gpa": 149.304, "shear_modulus_gpa": 53.472, "electronic_dielectric_constant": 4.486, "hse06_gap_between_levels_at_gamma_ev": 5.097, "failures": [], "structure_from_the_learned_potential": {"cubic_cell_side_angstrom": 10.794, "positions_angstrom": {"Hf": [[8.045, 5.674, 1.871], [6.318, 7.601, 7.42], [3.054, 8.514, 7.291], [3.06, 9.354, 3.727], [5.857, 7.521, 0.344], [4.004, 5.771, 5.382], [2.376, 8.228, 0.302], [10.463, 3.415, 1.298], [0.587, 7.016, 5.541], [6.396, 7.579, 4.162], [3.601, 1.817, 5.596], [0.465, 0.148, 4.748], [0.706, 10.088, 8.673], [0.891, 3.592, 4.806], [8.942, 5.061, 6.923], [4.773, 4.93, 1.742], [6.217, 3.554, 4.661], [9.379, 8.653, 3.192]], "O": [[0.28, 7.075, 3.54], [6.567, 5.07, 0.486], [5.899, 6.811, 9.275], [4.283, 8.883, 0.475], [3.823, 5.926, 3.294], [9.759, 3.1, 7.594], [6.989, 5.656, 7.331], [5.046, 9.053, 3.837], [4.961, 4.244, 9.052], [5.136, 0.416, 5.649], [2.796, 7.671, 9.199], [7.742, 1.444, 7.969], [9.76, 9.08, 1.289], [1.238, 9.845, 10.748], [4.417, 1.717, 7.62], [1.912, 2.87, 6.526], [2.533, 7.961, 5.235], [9.371, 1.643, 0.78], [10.388, 1.994, 4.965], [1.987, 5.417, 4.883], [7.996, 7.135, 0.359], [8.908, 5.34, 8.94], [2.612, 3.516, 9.523], [4.453, 3.793, 5.727], [10.375, 8.997, 4.972], [7.592, 3.024, 10.098], [2.577, 10.229, 8.207], [7.831, 3.627, 5.939], [1.463, 6.375, 0.489], [0.573, 1.353, 8.937], [10.518, 4.99, 5.686], [9.633, 7.032, 6.684], [10.365, 8.012, 9.518], [7.839, 8.753, 8.329], [9.522, 10.629, 9.683], [4.798, 2.183, 3.83], [3.436, 1.092, 0.219], [5.697, 0.781, 9.658], [1.452, 10.386, 2.926], [2.218, 2.198, 4.028], [10.267, 0.018, 6.783], [7.502, 9.339, 3.459], [2.457, 10.709, 5.3], [5.046, 2.909, 0.881], [7.648, 10.591, 6.128], [6.62, 0.788, 1.824], [1.106, 1.918, 1.521], [9.878, 5.474, 0.993], [7.352, 1.745, 4.412], [5.095, 9.245, 7.819], [3.457, 6.195, 7.334], [10.548, 3.572, 10.093], [7.497, 8.043, 5.806], [6.425, 4.095, 2.729], [4.992, 7.518, 5.885], [2.936, 4.078, 1.851], [6.724, 9.365, 0.148], [9.857, 10.785, 3.211], [0.977, 8.478, 7.214], [1.12, 5.358, 8.583], [0.56, 4.282, 2.931], [4.105, 6.199, 0.293], [8.353, 6.868, 3.428], [6.056, 6.787, 2.21], [2.506, 7.987, 2.32], [6.019, 5.591, 4.719], [4.16, 0.129, 2.556], [8.663, 3.678, 2.171]], "Zr": [[1.822, 5.967, 2.651], [1.001, 3.218, 8.317], [3.202, 5.571, 9.213], [4.291, 2.344, 9.58], [10.559, 6.055, 9.951], [8.645, 8.891, 10.303], [9.229, 1.871, 9.387], [8.63, 1.677, 6.086], [0.04, 0.139, 1.398], [6.123, 0.168, 3.823], [9.043, 9.071, 6.689], [5.137, 10.706, 0.622], [7.138, 2.647, 1.264], [6.857, 4.895, 9.284], [5.961, 0.276, 7.573], [3.143, 2.044, 2.119]]}}, "structure_relaxed_by_dft": {"cubic_cell_side_angstrom": 10.76, "positions_angstrom": {"Hf": [[8.007, 5.64, 1.871], [6.306, 7.648, 7.404], [3.027, 8.5, 7.227], [3.121, 9.325, 3.695], [5.835, 7.49, 0.368], [3.979, 5.733, 5.402], [2.388, 8.207, 0.312], [10.436, 3.411, 1.293], [0.621, 6.966, 5.527], [6.399, 7.511, 4.159], [3.577, 1.834, 5.588], [0.543, 0.177, 4.652], [0.692, 10.063, 8.637], [0.859, 3.577, 4.794], [8.865, 5.061, 6.888], [4.764, 4.848, 1.704], [6.137, 3.54, 4.627], [9.503, 8.5, 3.165]], "O": [[0.306, 7.004, 3.509], [6.496, 5.177, 0.453], [5.866, 6.854, 9.234], [4.279, 8.873, 0.493], [3.834, 5.787, 3.297], [9.67, 3.092, 7.562], [6.938, 5.693, 7.307], [5.139, 9.12, 3.926], [4.88, 4.274, 9.062], [5.336, 0.716, 5.64], [2.813, 7.697, 9.172], [7.74, 1.283, 7.912], [9.788, 8.951, 1.26], [1.26, 9.812, 10.718], [4.284, 1.685, 7.668], [1.891, 2.87, 6.499], [2.564, 7.863, 5.185], [9.263, 1.686, 0.809], [10.322, 1.978, 4.945], [1.975, 5.359, 4.877], [7.994, 7.122, 0.346], [8.843, 5.33, 8.897], [2.542, 3.533, 9.502], [4.441, 3.78, 5.824], [10.44, 8.953, 4.948], [7.534, 3.031, 10.085], [2.544, 10.211, 8.174], [7.702, 3.606, 5.988], [1.466, 6.352, 0.414], [0.53, 1.369, 8.916], [10.428, 4.945, 5.632], [9.601, 7.007, 6.637], [10.282, 8.031, 9.388], [7.786, 8.907, 8.257], [9.555, 10.636, 9.877], [4.539, 2.422, 3.753], [3.385, 1.129, 0.254], [5.646, 0.801, 9.672], [1.437, 10.246, 2.906], [2.036, 1.977, 4.074], [10.284, 10.75, 6.833], [7.593, 9.152, 3.384], [2.56, 10.573, 5.314], [5.115, 2.864, 0.874], [7.833, 10.577, 5.712], [6.63, 0.7, 1.924], [1.03, 1.864, 1.548], [9.865, 5.474, 1.009], [7.399, 1.894, 4.219], [5.035, 9.274, 7.702], [3.364, 6.192, 7.31], [10.473, 3.572, 10.052], [7.482, 8.045, 5.79], [6.443, 4.104, 2.689], [4.992, 7.464, 5.874], [2.891, 4.042, 1.731], [6.694, 9.355, 0.177], [9.834, 10.704, 3.175], [0.983, 8.414, 7.167], [1.044, 5.371, 8.524], [0.597, 4.238, 2.918], [4.064, 6.214, 0.33], [8.37, 6.761, 3.456], [6.039, 6.771, 2.238], [2.566, 7.898, 2.321], [6.002, 5.545, 4.721], [4.043, 0.129, 2.535], [8.675, 3.689, 2.203]], "Zr": [[1.874, 5.902, 2.6], [0.96, 3.226, 8.287], [3.125, 5.6, 9.208], [4.221, 2.369, 9.618], [10.468, 6.072, 9.911], [8.583, 8.881, 10.264], [9.165, 1.873, 9.37], [8.608, 1.731, 6.02], [10.727, 0.109, 1.309], [6.528, 0.035, 3.963], [9.083, 9.038, 6.622], [5.102, 10.69, 0.708], [7.187, 2.551, 1.353], [6.783, 4.896, 9.245], [5.86, 0.346, 7.647], [3.066, 2.001, 2.172]]}}, "run_times": ["melt and quench on the learned potential PET-MAD-S 1.6 (with VASP's single points, to correct its pressure), 4 runs (102 atoms): 6,492 to 8,487 s each on 4 vCPUs (AMD EPYC, Intel Xeon).", "r²SCAN+rVV10 relaxation in VASP, 6 runs (102 atoms): 265 to 737 s each on 16 vCPUs (AMD EPYC, Intel Xeon).", "r²SCAN response to a field in VASP, 4 runs (102 atoms): 1,062 to 2,627 s each on 16 vCPUs (AMD EPYC, Intel Xeon).", "r²SCAN+rVV10 force constants in VASP, 4 runs (102 atoms): 461 to 598 s each on 16 vCPUs (Intel Xeon).", "r²SCAN+rVV10 elastic constants in VASP, 6 runs (102 atoms): 840 to 8,031 s each on 16 vCPUs (AMD EPYC, Intel Xeon).", "HSE06 levels in VASP, 4 runs (102 atoms): 199 to 221 s each on 16 vCPUs (AMD EPYC).", "r²SCAN optical spectrum in VASP, 4 runs (102 atoms): 927 to 1,144 s each on 16 vCPUs (AMD EPYC).", "melt and quench on the learned potential PET-MAD-S 1.6, 2 runs (102 atoms): 3,666 to 9,513 s each on 4 vCPUs (AMD EPYC, Intel Xeon)."]}